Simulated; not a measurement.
{"formula": "PbHfSi2O7", "space_group": "C2", "property": "refractive index and optical absorption", "method": {"name": "r²SCAN by independent particles, moved to HSE06's gap, without excitons, local fields, phonons or spin–orbit coupling", "program": "dft", "known_error": "In our tests on 54 crystals with direct gaps over 1.2 eV, it missed the refractive index measured below the gap by 3% on average, while Abbe numbers were about a quarter too high, and absorption near the edge was often only half the measured."}, "notes": ["If p, d or f levels of Pb form a band edge, spin–orbit coupling mixes them, which can brighten a weak or forbidden transition, though not one that parity forbids, and can shrink the spread between polarisations.", "The onsets share the error of HSE06's gap. In our tests on 56 compounds of Tl, Pb or Bi, HSE06 without spin–orbit coupling missed the measured gap by 0.5 eV on average, and was usually too wide.", "Coordinates of k are in the reciprocal axes of the conventional cell.", "The remaining notes are on the crystal's structure and ground state.", "The gap in r²SCAN is typically 20 to 30% too narrow, by our tests.", "With spin–orbit coupling a gap in r²SCAN is usually too narrow, so it needn't be nearer the real one than the gap without."], "caution": "Some of these results are doubtful; see the notes after them.", "values": {"refractive_index_at_long_wavelengths": 1.89, "electronic_permittivity": 3.58, "refractive_index_at_589_nm": 1.92, "refractive_index_at_589_nm_by_polarisation": {"along c": 1.88, "along b": 1.93, "perpendicular to the bc plane": 1.96}, "birefringence_at_long_wavelengths": 0.067, "birefringence_at_589_nm": 0.071, "abbe_number": 39, "onset_of_direct_absorption_at_1_per_μm_eV": 4.99, "onset_above_band_gap_eV": 0.05, "onset_of_direct_absorption_at_10_per_μm_eV": 6.02, "direct_absorption_at_589_nm_per_μm": 0, "efficiency_of_an_ideal_solar_cell_0.5_μm_thick_by_direct_absorption_percent": 0.0}, "structure": {"cell": {"a": 7.06, "b": 8.738, "c": 4.685, "beta": 100.12}, "sites": [["Pb", "2a", 0, 0, 0], ["Hf", "2a", 0, 0.6021, 0], ["Si", "4c", 0.2084, 0.2796, 0.4261], ["O", "2b", 0, 0.218, 0.5], ["O", "4c", 0.1389, 0.7838, 0.2732], ["O", "4c", 0.1717, 0.4399, 0.2458], ["O", "4c", 0.2152, 0.6482, 0.7727]], "relaxed_in": "r²SCAN", "starting_structure": "a calculated one from the Open Quantum Materials Database"}, "ground_state": {"method": "r²SCAN", "program": "dft", "energy_above_hull_meV_per_atom": 45, "magnetic_order": "none"}, "notes_on_the_results": {"notes": ["Every transition is moved up by 0.78 eV, which makes the least direct gap 4.94 eV, as in HSE06. That is also its band gap.", "The transition across r²SCAN's least direct gap, at the zone-boundary point k = (0, 0, 0.5), is weak: its Kane energy 2|p|²/m is 0.82 eV, as a mean over polarisations. The first transition at that point whose mean Kane energy is 1 eV or more lies 2.22 eV higher.", "Some polarisation reaches 1 per μm at 4.94 eV, and at 5.92 eV all of them do, a spread of 0.98 eV. The first polarisation lies at 4° from c and the last along b, 90° apart.", "Up to 12 eV, the mean ε₂, smoothed by 0.1 eV, has a peak of 5.8 at 7.8 eV.", "Spin–orbit coupling, which is left out, narrows the least direct gap by 0.35 eV, and may move the onsets by as much."]}, "run_times": {"this_property": ["HSE06 single point with band energies (11 atoms, 36 k-points, bands at 4 k-points): 8 s on 16 vCPUs (AMD EPYC).", "r²SCAN single point with independent-particle optics (11 atoms, 120 k-points, 60-point k-mesh for the optics, 82 bands, k·p interpolation between the k-points): 51 s on 4 vCPUs (Intel Xeon).", "r²SCAN single point with independent-particle optics (11 atoms, 120 k-points, 1 k-point for the optics, 24 empty bands): 33 s on 4 vCPUs (Intel Xeon).", "Together these used 7.7 vCPU-minutes."]}}